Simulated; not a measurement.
{"material": "amorphous Zn₀.₈Y₀.₂O₁.₁ on GaN", "family": "amorphous insulators on GaN and silicon carbide", "design": {"channel": "GaN", "host": "Zn", "guest": "Y", "share": 0.2, "nitrogen": 0}, "what": "one periodic stack of amorphous Zn₀.₈Y₀.₂O₁.₁ and GaN(0001), with two interfaces", "formula": "Ga120Y12Zn48H18N120O75", "method": "Quenched from the melt with the learned potential PET-MAD, and partly relaxed in r²SCAN with the channel's inner planes held. The barriers use this stack's line-up, HSE06 edges for the channel, and dielectric-dependent PBE0 edges for the vibrating glass. The channel is two mirrored halves, whose backs are capped with hydrogen and face each other across a gap.", "check_against_measurements": {"summary": "Barriers for holes were compared with 18 photoemission values from three groups, mostly of simple oxides on GaN. A change of insulator within one group's values was 0.63 eV off, against 1.03 eV for predicting no change, but among the metal oxides alone it was hardly better than predicting no change. Barriers for electrons failed the same check (1.6 eV off, no better than no change), and oxynitrides, the interface's own dipole and the other properties are unchecked.", "properties": {"barrier for holes": {"bar": "missed, with an error in a change of 0.63 eV, where 0.5 was allowed and predicting no change gives 1.03", "least_change_taken_as_resolved": "0.65 eV"}}, "failed": {"barrier for electrons": "an error in a change of 1.63 eV, against a bar of 0.50 and 1.60 for predicting no change"}}, "known_limit": "Against 12 measured cases on GaN and SiC, ten of this method's conduction edges were within about 0.8 eV, as often high as low. MgO's was about 3 eV too low, and that of an oxide of Al and Ti 1.5 eV too high. So a change in the barrier for electrons between insulators was no better than predicting none.", "caveats": ["By our own rule, a cell is partly crystallised if its cations' strongest Bragg peak is over half a perfect crystal's. Glassy ones have 0.15 to 0.4 of it, and some lie between.", "The hybrid's gaps of these glasses can miss those of real films by about 2 eV either way. Silica's is 9.9 eV against a measured 8.9 (Afanas'ev and Stesmans, 2000), and MgO's barriers on GaN are 2.3 eV for holes and 0.1 for electrons, against a measured 1.2 and 2.8 (Supardan and colleagues, 2019)."], "against_photoemission": "This very pair wasn't compared. In the check's ZnO on GaN, the barrier for holes is 0.71 eV below one group's measured value. This design may miss by another amount.", "quench_ps": 13.8, "partly_crystallised": false, "strongest_bragg_peak_of_the_cations": 0.299, "barriers_ev": {"electrons": -0.114, "holes": 0.599}, "r2scan_gap_at_one_k_point_ev": 2.328, "largest_force_left_ev_angstrom": 0.092, "structure_from_learned_potential": {"lattice_angstrom": [[9.567, 5.524, 0.0], [-9.567, 5.524, 0.0], [0.0, 0.0, 47.094]], "sites_fractional": [["Ga", 0.9977, 0.4961, 0.596], ["Ga", 0.166, 0.8341, 0.5949], ["Ga", 0.9973, 0.0008, 0.5968], ["Ga", 0.1668, 0.3346, 0.595], ["Ga", 0.3312, 0.6675, 0.5945], ["Ga", 0.3319, 0.1658, 0.5951], ["Ga", 0.4994, 0.4989, 0.5944], ["Ga", 0.663, 0.8314, 0.5965], ["Ga", 0.4973, 0.9974, 0.5969], ["Ga", 0.6611, 0.3291, 0.5972], ["Ga", 0.8307, 0.6636, 0.596], ["Ga", 0.8278, 0.1634, 0.596], ["N", 0.162, 0.6646, 0.582], ["N", 0.3331, 0.9997, 0.582], ["N", 0.1642, 0.1659, 0.5825], ["N", 0.3321, 0.5003, 0.5817], ["N", 0.4986, 0.8334, 0.582], ["N", 0.4982, 0.3315, 0.5818], ["N", 0.6661, 0.6667, 0.5821], ["N", 0.8307, 0.9982, 0.5827], ["N", 0.6626, 0.1643, 0.5827], ["N", 0.8302, 0.4956, 0.5829], ["N", 0.9976, 0.8338, 0.5829], ["N", 0.9972, 0.3297, 0.5824], ["Ga", 0.1658, 0.6662, 0.5406], ["Ga", 0.3339, 0.0, 0.5407], ["Ga", 0.1662, 0.1662, 0.5408], ["Ga", 0.3333, 0.5, 0.5403], ["Ga", 0.5004, 0.8339, 0.5407], ["Ga", 0.5003, 0.333, 0.5406], ["Ga", 0.667, 0.6672, 0.5407], ["Ga", 0.8331, 0.9997, 0.5411], ["Ga", 0.666, 0.1664, 0.5411], ["Ga", 0.8327, 0.4991, 0.5411], ["Ga", 0.9995, 0.8335, 0.541], ["Ga", 0.9994, 0.3328, 0.5408], ["N", 0.0, 0.5, 0.527], ["N", 0.1667, 0.8333, 0.527], ["N", 0.0, 0.0, 0.527], ["N", 0.1667, 0.3333, 0.527], ["N", 0.3333, 0.6667, 0.527], ["N", 0.3333, 0.1667, 0.527], ["N", 0.5, 0.5, 0.527], ["N", 0.6667, 0.8333, 0.527], ["N", 0.5, 0.0, 0.527], ["N", 0.6667, 0.3333, 0.527], ["N", 0.8333, 0.6667, 0.527], ["N", 0.8333, 0.1667, 0.527], ["Ga", 0.0, 0.5, 0.4855], ["Ga", 0.1667, 0.8333, 0.4855], ["Ga", 0.0, 0.0, 0.4855], ["Ga", 0.1667, 0.3333, 0.4855], ["Ga", 0.3333, 0.6667, 0.4855], ["Ga", 0.3333, 0.1667, 0.4855], ["Ga", 0.5, 0.5, 0.4855], ["Ga", 0.6667, 0.8333, 0.4855], ["Ga", 0.5, 0.0, 0.4855], ["Ga", 0.6667, 0.3333, 0.4855], ["Ga", 0.8333, 0.6667, 0.4855], ["Ga", 0.8333, 0.1667, 0.4855], ["N", 0.1667, 0.6667, 0.4719], ["N", 0.3333, 1.0, 0.4719], ["N", 0.1667, 0.1667, 0.4719], ["N", 0.3333, 0.5, 0.4719], ["N", 0.5, 0.8333, 0.4719], ["N", 0.5, 0.3333, 0.4719], ["N", 0.6667, 0.6667, 0.4719], ["N", 0.8333, 1.0, 0.4719], ["N", 0.6667, 0.1667, 0.4719], ["N", 0.8333, 0.5, 0.4719], ["N", 0.0, 0.8333, 0.4719], ["N", 1.0, 0.3333, 0.4719], ["Ga", 0.1667, 0.6667, 0.4303], ["Ga", 0.3333, 1.0, 0.4303], ["Ga", 0.1667, 0.1667, 0.4303], ["Ga", 0.3333, 0.5, 0.4303], ["Ga", 0.5, 0.8333, 0.4303], ["Ga", 0.5, 0.3333, 0.4303], ["Ga", 0.6667, 0.6667, 0.4303], ["Ga", 0.8333, 1.0, 0.4303], ["Ga", 0.6667, 0.1667, 0.4303], ["Ga", 0.8333, 0.5, 0.4303], ["Ga", 0.0, 0.8333, 0.4303], ["Ga", 1.0, 0.3333, 0.4303], ["N", 0.0, 0.5, 0.4167], ["N", 0.1667, 0.8333, 0.4167], ["N", 0.0, 0.0, 0.4167], ["N", 0.1667, 0.3333, 0.4167], ["N", 0.3333, 0.6667, 0.4167], ["N", 0.3333, 0.1667, 0.4167], ["N", 0.5, 0.5, 0.4167], ["N", 0.6667, 0.8333, 0.4167], ["N", 0.5, 0.0, 0.4167], ["N", 0.6667, 0.3333, 0.4167], ["N", 0.8333, 0.6667, 0.4167], ["N", 0.8333, 0.1667, 0.4167], ["Ga", 0.0, 0.5, 0.3752], ["Ga", 0.1667, 0.8333, 0.3752], ["Ga", 0.0, 0.0, 0.3752], ["Ga", 0.1667, 0.3333, 0.3752], ["Ga", 0.3333, 0.6667, 0.3752], ["Ga", 0.3333, 0.1667, 0.3752], ["Ga", 0.5, 0.5, 0.3752], ["Ga", 0.6667, 0.8333, 0.3752], ["Ga", 0.5, 0.0, 0.3752], ["Ga", 0.6667, 0.3333, 0.3752], ["Ga", 0.8333, 0.6667, 0.3752], ["Ga", 0.8333, 0.1667, 0.3752], ["N", 0.1667, 0.6667, 0.3616], ["N", 0.3333, 1.0, 0.3616], ["N", 0.1667, 0.1667, 0.3616], ["N", 0.3333, 0.5, 0.3616], ["N", 0.5, 0.8333, 0.3616], ["N", 0.5, 0.3333, 0.3616], ["N", 0.6667, 0.6667, 0.3616], ["N", 0.8333, 1.0, 0.3616], ["N", 0.6667, 0.1667, 0.3616], ["N", 0.8333, 0.5, 0.3616], ["N", 0.0, 0.8333, 0.3616], ["N", 1.0, 0.3333, 0.3616], ["H", 0.3333, 1.0, 0.3399], ["H", 0.1667, 0.1667, 0.3399], ["H", 0.3333, 0.5, 0.3399], ["H", 0.5, 0.8333, 0.3399], ["H", 0.6667, 0.6667, 0.3399], ["H", 0.6667, 0.1667, 0.3399], ["H", 0.8333, 0.5, 0.3399], ["H", 0.0, 0.8333, 0.3399], ["H", 1.0, 0.3333, 0.3399], ["Ga", 0.0025, 0.5005, 0.9982], ["Ga", 0.1663, 0.8325, 0.9991], ["Ga", 0.0038, 0.9976, 0.0002], ["Ga", 0.1686, 0.3309, 0.9991], ["Ga", 0.3292, 0.6629, 0.0003], ["Ga", 0.3389, 0.1675, 0.0001], ["Ga", 0.4988, 0.5001, 0.0008], ["Ga", 0.67, 0.8309, 0.0025], ["Ga", 0.5011, 0.0014, 0.0], ["Ga", 0.6716, 0.3318, 0.0], ["Ga", 0.8327, 0.6631, 0.9995], ["Ga", 0.8384, 0.1631, 0.9997], ["N", 0.1654, 0.6666, 0.0134], ["N", 0.334, 0.9989, 0.0134], ["N", 0.1703, 0.1659, 0.0132], ["N", 0.3313, 0.4977, 0.0138], ["N", 0.4996, 0.8322, 0.013], ["N", 0.5045, 0.3341, 0.0134], ["N", 0.6672, 0.6628, 0.0144], ["N", 0.8378, 0.9988, 0.0142], ["N", 0.671, 0.1644, 0.0133], ["N", 0.8362, 0.4986, 0.0133], ["N", 0.9994, 0.83, 0.0135], ["N", 0.0025, 0.333, 0.0126], ["Ga", 0.166, 0.6666, 0.0548], ["Ga", 0.3331, 0.9996, 0.0549], ["Ga", 0.1672, 0.1669, 0.0549], ["Ga", 0.3328, 0.4995, 0.0552], ["Ga", 0.4995, 0.8332, 0.0549], ["Ga", 0.5008, 0.3335, 0.055], ["Ga", 0.6671, 0.6657, 0.0555], ["Ga", 0.8345, 0.0005, 0.0554], ["Ga", 0.6675, 0.1664, 0.0549], ["Ga", 0.8341, 0.5, 0.0547], ["Ga", 0.9999, 0.8327, 0.0549], ["Ga", 0.0006, 0.3338, 0.0545], ["N", 0.0, 0.5, 0.0687], ["N", 0.1667, 0.8333, 0.0687], ["N", 0.0, 0.0, 0.0687], ["N", 0.1667, 0.3333, 0.0687], ["N", 0.3333, 0.6667, 0.0687], ["N", 0.3333, 0.1667, 0.0687], ["N", 0.5, 0.5, 0.0687], ["N", 0.6667, 0.8333, 0.0687], ["N", 0.5, 0.0, 0.0687], ["N", 0.6667, 0.3333, 0.0687], ["N", 0.8333, 0.6667, 0.0687], ["N", 0.8333, 0.1667, 0.0687], ["Ga", 0.0, 0.5, 0.1103], ["Ga", 0.1667, 0.8333, 0.1103], ["Ga", 0.0, 0.0, 0.1103], ["Ga", 0.1667, 0.3333, 0.1103], ["Ga", 0.3333, 0.6667, 0.1103], ["Ga", 0.3333, 0.1667, 0.1103], ["Ga", 0.5, 0.5, 0.1103], ["Ga", 0.6667, 0.8333, 0.1103], ["Ga", 0.5, 0.0, 0.1103], ["Ga", 0.6667, 0.3333, 0.1103], ["Ga", 0.8333, 0.6667, 0.1103], ["Ga", 0.8333, 0.1667, 0.1103], ["N", 0.1667, 0.6667, 0.1239], ["N", 0.3333, 1.0, 0.1239], ["N", 0.1667, 0.1667, 0.1239], ["N", 0.3333, 0.5, 0.1239], ["N", 0.5, 0.8333, 0.1239], ["N", 0.5, 0.3333, 0.1239], ["N", 0.6667, 0.6667, 0.1239], ["N", 0.8333, 1.0, 0.1239], ["N", 0.6667, 0.1667, 0.1239], ["N", 0.8333, 0.5, 0.1239], ["N", 0.0, 0.8333, 0.1239], ["N", 1.0, 0.3333, 0.1239], ["Ga", 0.1667, 0.6667, 0.1654], ["Ga", 0.3333, 1.0, 0.1654], ["Ga", 0.1667, 0.1667, 0.1654], ["Ga", 0.3333, 0.5, 0.1654], ["Ga", 0.5, 0.8333, 0.1654], ["Ga", 0.5, 0.3333, 0.1654], ["Ga", 0.6667, 0.6667, 0.1654], ["Ga", 0.8333, 1.0, 0.1654], ["Ga", 0.6667, 0.1667, 0.1654], ["Ga", 0.8333, 0.5, 0.1654], ["Ga", 0.0, 0.8333, 0.1654], ["Ga", 1.0, 0.3333, 0.1654], ["N", 0.0, 0.5, 0.179], ["N", 0.1667, 0.8333, 0.179], ["N", 0.0, 0.0, 0.179], ["N", 0.1667, 0.3333, 0.179], ["N", 0.3333, 0.6667, 0.179], ["N", 0.3333, 0.1667, 0.179], ["N", 0.5, 0.5, 0.179], ["N", 0.6667, 0.8333, 0.179], ["N", 0.5, 0.0, 0.179], ["N", 0.6667, 0.3333, 0.179], ["N", 0.8333, 0.6667, 0.179], ["N", 0.8333, 0.1667, 0.179], ["Ga", 0.0, 0.5, 0.2206], ["Ga", 0.1667, 0.8333, 0.2206], ["Ga", 0.0, 0.0, 0.2206], ["Ga", 0.1667, 0.3333, 0.2206], ["Ga", 0.3333, 0.6667, 0.2206], ["Ga", 0.3333, 0.1667, 0.2206], ["Ga", 0.5, 0.5, 0.2206], ["Ga", 0.6667, 0.8333, 0.2206], ["Ga", 0.5, 0.0, 0.2206], ["Ga", 0.6667, 0.3333, 0.2206], ["Ga", 0.8333, 0.6667, 0.2206], ["Ga", 0.8333, 0.1667, 0.2206], ["N", 0.1667, 0.6667, 0.2342], ["N", 0.3333, 1.0, 0.2342], ["N", 0.1667, 0.1667, 0.2342], ["N", 0.3333, 0.5, 0.2342], ["N", 0.5, 0.8333, 0.2342], ["N", 0.5, 0.3333, 0.2342], ["N", 0.6667, 0.6667, 0.2342], ["N", 0.8333, 1.0, 0.2342], ["N", 0.6667, 0.1667, 0.2342], ["N", 0.8333, 0.5, 0.2342], ["N", 0.0, 0.8333, 0.2342], ["N", 1.0, 0.3333, 0.2342], ["H", 0.3333, 1.0, 0.2558], ["H", 0.1667, 0.1667, 0.2558], ["H", 0.3333, 0.5, 0.2558], ["H", 0.5, 0.8333, 0.2558], ["H", 0.6667, 0.6667, 0.2558], ["H", 0.6667, 0.1667, 0.2558], ["H", 0.8333, 0.5, 0.2558], ["H", 0.0, 0.8333, 0.2558], ["H", 1.0, 0.3333, 0.2558], ["O", 0.5029, 0.0111, 0.96], ["Zn", 0.9834, 0.8179, 0.9393], ["Zn", 0.305, 0.1321, 0.711], ["O", 0.6779, 0.8264, 0.9636], ["O", 0.4615, 0.1368, 0.6869], ["O", 0.0136, 0.9985, 0.9605], ["O", 0.5081, 0.6597, 0.9111], ["O", 0.0404, 0.1244, 0.8042], ["Zn", 0.1028, 0.1974, 0.7134], ["O", 0.8055, 0.5324, 0.7892], ["O", 0.1701, 0.3228, 0.959], ["Zn", 0.4587, 0.2885, 0.8309], ["Zn", 0.904, 0.2968, 0.7171], ["O", 0.8201, 0.1615, 0.6355], ["Zn", 0.6664, 0.9846, 0.7301], ["O", 0.3206, 0.6022, 0.8519], ["O", 0.5267, 0.2085, 0.8031], ["Zn", 0.3343, 0.5082, 0.939], ["O", 0.0046, 0.4991, 0.9589], ["Zn", 0.2094, 0.4438, 0.8761], ["Zn", 0.7166, 0.7919, 0.8182], ["O", 0.5369, 0.7019, 0.8022], ["O", 0.023, 0.6961, 0.9119], ["Zn", 0.3322, 0.0046, 0.6538], ["O", 0.8303, 0.0712, 0.8598], ["Zn", 0.6876, 0.1609, 0.9429], ["O", 0.4889, 0.5011, 0.9614], ["Zn", 0.2525, 0.7126, 0.8302], ["Zn", 0.8398, 0.978, 0.9431], ["Zn", 0.1263, 0.6561, 0.7124], ["O", 0.2708, 0.2668, 0.6879], ["Zn", 0.7903, 0.1534, 0.889], ["Zn", 0.3778, 0.9216, 0.7115], ["O", 0.6692, 0.7746, 0.8576], ["O", 0.4863, 0.443, 0.8508], ["Y", 0.6473, 0.5823, 0.8778], ["Zn", 0.9487, 0.194, 0.8314], ["Zn", 0.1651, 0.1126, 0.8723], ["O", 0.8871, 0.31, 0.8122], ["O", 0.9995, 0.0111, 0.6372], ["Zn", 0.4876, 0.8202, 0.6587], ["Zn", 0.6616, 0.6599, 0.9398], ["O", 0.1994, 0.8236, 0.7361], ["O", 0.2771, 0.1159, 0.8373], ["O", 0.3343, 0.654, 0.748], ["Zn", 0.2183, 0.2619, 0.8186], ["O", 0.6383, 0.9924, 0.9086], ["O", 0.1501, 0.3225, 0.7484], ["Y", 0.8104, 0.9951, 0.6668], ["O", 0.974, 0.2105, 0.6874], ["Zn", 0.3399, 0.5129, 0.6504], ["O", 0.8088, 0.8093, 0.683], ["Y", 0.8403, 0.4946, 0.9289], ["O", 0.3098, 0.7574, 0.6879], ["O", 0.3246, 0.6673, 0.6338], ["Zn", 0.4241, 0.5453, 0.8253], ["Zn", 0.2359, 0.7662, 0.772], ["O", 0.1735, 0.3424, 0.6353], ["O", 0.1638, 0.8427, 0.9599], ["Zn", 0.6922, 0.6545, 0.7142], ["O", 0.5154, 0.0308, 0.7398], ["O", 0.0087, 0.9208, 0.861], ["O", 0.4899, 0.99, 0.6366], ["Zn", 0.412, 0.0804, 0.7678], ["O", 0.1444, 0.5986, 0.795], ["Zn", 0.6467, 0.1465, 0.6587], ["O", 0.6747, 0.3235, 0.9605], ["Y", 0.5068, 0.826, 0.9397], ["O", 0.828, 0.6558, 0.6351], ["O", 0.1412, 0.2718, 0.856], ["O", 0.2661, 0.9372, 0.7911], ["O", 0.4188, 0.8898, 0.8412], ["O", 0.3545, 0.1778, 0.9603], ["Zn", 0.995, 0.3161, 0.6517], ["O", 0.7126, 0.3354, 0.7492], ["Zn", 0.5172, 0.3494, 0.9462], ["O", 0.0174, 0.6532, 0.6804], ["O", 0.3954, 0.2213, 0.7457], ["Zn", 0.151, 0.4896, 0.7626], ["Zn", 0.0604, 0.8761, 0.7266], ["Zn", 0.8426, 0.8455, 0.757], ["Y", 0.4937, 0.8108, 0.8739], ["Zn", 0.6104, 0.2138, 0.7177], ["O", 0.6257, 0.9773, 0.6874], ["O", 0.6615, 0.5085, 0.6851], ["O", 0.836, 0.2989, 0.9142], ["O", 0.3196, 0.6575, 0.9611], ["O", 0.6721, 0.8171, 0.7389], ["O", 0.8332, 0.1535, 0.7489], ["Zn", 0.6582, 0.6633, 0.6558], ["Zn", 0.0117, 0.3402, 0.9398], ["O", 0.8757, 0.7063, 0.7349], ["O", 0.8485, 0.1507, 0.9597], ["O", 0.1731, 0.8402, 0.6344], ["O", 0.342, 0.8198, 0.9102], ["O", 0.4958, 0.4947, 0.6335], ["Zn", 0.1728, 0.6558, 0.9293], ["Zn", 0.3959, 0.0269, 0.8243], ["Zn", 0.5167, 0.681, 0.763], ["O", 0.8343, 0.8395, 0.9152], ["O", 0.2205, 0.0949, 0.9094], ["O", 0.8264, 0.6546, 0.9602], ["Y", 0.0773, 0.927, 0.8165], ["Y", 0.9235, 0.5256, 0.823], ["Zn", 0.3392, 0.3682, 0.7532], ["O", 0.0908, 0.7404, 0.8362], ["O", 0.0102, 0.4875, 0.7347], ["Y", 0.8236, 0.4797, 0.6638], ["O", 0.1717, 0.4763, 0.9135], ["O", 0.1689, 0.9697, 0.6904], ["O", 0.6458, 0.3175, 0.6366], ["Y", 0.3172, 0.9869, 0.9315], ["O", 0.6556, 0.8287, 0.6357], ["O", 0.0186, 0.0226, 0.7379], ["Y", 0.4801, 0.3363, 0.6651], ["Zn", 0.8449, 0.9188, 0.8774], ["Zn", 0.178, 0.1642, 0.9433], ["O", 0.3786, 0.3835, 0.7966], ["Zn", 0.0013, 0.7411, 0.8731], ["Y", 0.5895, 0.4038, 0.7748], ["Zn", 0.8773, 0.5438, 0.75], ["O", 0.8248, 0.5652, 0.8616], ["Zn", 0.7897, 0.2589, 0.7773], ["O", 0.7661, 0.2901, 0.6894], ["O", 0.5319, 0.5241, 0.7448], ["Y", 0.9971, 0.8291, 0.6624], ["Zn", 0.167, 0.1726, 0.6527], ["Zn", 0.9925, 0.1415, 0.7662], ["Zn", 0.1682, 0.6734, 0.6526], ["O", 0.873, 0.8379, 0.7964], ["Zn", 0.3939, 0.6551, 0.711], ["O", 0.4743, 0.629, 0.6794], ["O", 0.3255, 0.1633, 0.6346], ["O", 0.6373, 0.4754, 0.9169], ["O", 0.0024, 0.4852, 0.6359]]}, "structure_after_r2scan": {"lattice_angstrom": [[9.567, 5.524, 0.0], [-9.567, 5.524, 0.0], [0.0, 0.0, 47.094]], "sites_fractional": [["Ga", 0.9978, 0.497, 0.5961], ["Ga", 0.1664, 0.8354, 0.5949], ["Ga", 0.9973, 0.0025, 0.5967], ["Ga", 0.1669, 0.3353, 0.5952], ["Ga", 0.3309, 0.6682, 0.5946], ["Ga", 0.3321, 0.1669, 0.5952], ["Ga", 0.4995, 0.5, 0.5947], ["Ga", 0.6632, 0.8325, 0.5967], ["Ga", 0.4976, 0.9986, 0.597], ["Ga", 0.6615, 0.3301, 0.5973], ["Ga", 0.8304, 0.6644, 0.5959], ["Ga", 0.8278, 0.1643, 0.5963], ["N", 0.1621, 0.6657, 0.582], ["N", 0.3335, 0.0011, 0.582], ["N", 0.1645, 0.167, 0.5824], ["N", 0.3322, 0.5012, 0.5818], ["N", 0.4986, 0.8342, 0.5822], ["N", 0.4987, 0.3328, 0.5819], ["N", 0.6659, 0.6678, 0.5822], ["N", 0.8306, 0.9993, 0.5827], ["N", 0.6629, 0.1654, 0.5827], ["N", 0.8303, 0.4965, 0.5829], ["N", 0.9977, 0.8352, 0.5829], ["N", 0.9974, 0.3307, 0.5825], ["Ga", 0.1658, 0.6663, 0.5406], ["Ga", 0.3341, 0.0003, 0.5407], ["Ga", 0.1662, 0.1664, 0.5408], ["Ga", 0.3333, 0.5002, 0.5404], ["Ga", 0.5004, 0.8341, 0.5409], ["Ga", 0.5003, 0.3332, 0.5407], ["Ga", 0.6669, 0.6673, 0.5408], ["Ga", 0.833, 0.9998, 0.5411], ["Ga", 0.6659, 0.1665, 0.5412], ["Ga", 0.8327, 0.4992, 0.5412], ["Ga", 0.9995, 0.8338, 0.5411], ["Ga", 0.9994, 0.3328, 0.5409], ["N", 0.0, 0.5, 0.527], ["N", 0.1667, 0.8333, 0.527], ["N", 0.0, 0.0, 0.527], ["N", 0.1667, 0.3333, 0.527], ["N", 0.3333, 0.6667, 0.527], ["N", 0.3333, 0.1667, 0.527], ["N", 0.5, 0.5, 0.527], ["N", 0.6667, 0.8333, 0.527], ["N", 0.5, 0.0, 0.527], ["N", 0.6667, 0.3333, 0.527], ["N", 0.8333, 0.6667, 0.527], ["N", 0.8333, 0.1667, 0.527], ["Ga", 0.0, 0.5, 0.4855], ["Ga", 0.1667, 0.8333, 0.4855], ["Ga", 0.0, 0.0, 0.4855], ["Ga", 0.1667, 0.3333, 0.4855], ["Ga", 0.3333, 0.6667, 0.4855], ["Ga", 0.3333, 0.1667, 0.4855], ["Ga", 0.5, 0.5, 0.4855], ["Ga", 0.6667, 0.8333, 0.4855], ["Ga", 0.5, 0.0, 0.4855], ["Ga", 0.6667, 0.3333, 0.4855], ["Ga", 0.8333, 0.6667, 0.4855], ["Ga", 0.8333, 0.1667, 0.4855], ["N", 0.1667, 0.6667, 0.4719], ["N", 0.3333, 1.0, 0.4719], ["N", 0.1667, 0.1667, 0.4719], ["N", 0.3333, 0.5, 0.4719], ["N", 0.5, 0.8333, 0.4719], ["N", 0.5, 0.3333, 0.4719], ["N", 0.6667, 0.6667, 0.4719], ["N", 0.8333, 1.0, 0.4719], ["N", 0.6667, 0.1667, 0.4719], ["N", 0.8333, 0.5, 0.4719], ["N", 0.0, 0.8333, 0.4719], ["N", 1.0, 0.3333, 0.4719], ["Ga", 0.1667, 0.6667, 0.4303], ["Ga", 0.3333, 1.0, 0.4303], ["Ga", 0.1667, 0.1667, 0.4303], ["Ga", 0.3333, 0.5, 0.4303], ["Ga", 0.5, 0.8333, 0.4303], ["Ga", 0.5, 0.3333, 0.4303], ["Ga", 0.6667, 0.6667, 0.4303], ["Ga", 0.8333, 1.0, 0.4303], ["Ga", 0.6667, 0.1667, 0.4303], ["Ga", 0.8333, 0.5, 0.4303], ["Ga", 0.0, 0.8333, 0.4303], ["Ga", 1.0, 0.3333, 0.4303], ["N", 0.0, 0.5, 0.4167], ["N", 0.1667, 0.8333, 0.4167], ["N", 0.0, 0.0, 0.4167], ["N", 0.1667, 0.3333, 0.4167], ["N", 0.3333, 0.6667, 0.4167], ["N", 0.3333, 0.1667, 0.4167], ["N", 0.5, 0.5, 0.4167], ["N", 0.6667, 0.8333, 0.4167], ["N", 0.5, 0.0, 0.4167], ["N", 0.6667, 0.3333, 0.4167], ["N", 0.8333, 0.6667, 0.4167], ["N", 0.8333, 0.1667, 0.4167], ["Ga", 0.0, 0.5, 0.3752], ["Ga", 0.1667, 0.8333, 0.3752], ["Ga", 0.0, 0.0, 0.3752], ["Ga", 0.1667, 0.3333, 0.3752], ["Ga", 0.3333, 0.6667, 0.3752], ["Ga", 0.3333, 0.1667, 0.3752], ["Ga", 0.5, 0.5, 0.3752], ["Ga", 0.6667, 0.8333, 0.3752], ["Ga", 0.5, 0.0, 0.3752], ["Ga", 0.6667, 0.3333, 0.3752], ["Ga", 0.8333, 0.6667, 0.3752], ["Ga", 0.8333, 0.1667, 0.3752], ["N", 0.1667, 0.6667, 0.3616], ["N", 0.3333, 1.0, 0.3616], ["N", 0.1667, 0.1667, 0.3616], ["N", 0.3333, 0.5, 0.3616], ["N", 0.5, 0.8333, 0.3616], ["N", 0.5, 0.3333, 0.3616], ["N", 0.6667, 0.6667, 0.3616], ["N", 0.8333, 1.0, 0.3616], ["N", 0.6667, 0.1667, 0.3616], ["N", 0.8333, 0.5, 0.3616], ["N", 0.0, 0.8333, 0.3616], ["N", 1.0, 0.3333, 0.3616], ["H", 0.3333, 1.0, 0.3399], ["H", 0.1667, 0.1667, 0.3399], ["H", 0.3333, 0.5, 0.3399], ["H", 0.5, 0.8333, 0.3399], ["H", 0.6667, 0.6667, 0.3399], ["H", 0.6667, 0.1667, 0.3399], ["H", 0.8333, 0.5, 0.3399], ["H", 0.0, 0.8333, 0.3399], ["H", 1.0, 0.3333, 0.3399], ["Ga", 0.003, 0.5024, 0.9984], ["Ga", 0.1672, 0.834, 0.9988], ["Ga", 0.0048, 0.9994, 0.0001], ["Ga", 0.1689, 0.3328, 0.999], ["Ga", 0.3301, 0.6649, 0.0003], ["Ga", 0.3399, 0.1695, 0.0], ["Ga", 0.499, 0.5019, 0.0008], ["Ga", 0.6705, 0.8327, 0.0024], ["Ga", 0.5016, 0.0034, 0.9999], ["Ga", 0.6722, 0.3336, 0.9999], ["Ga", 0.8335, 0.6649, 0.9996], ["Ga", 0.8389, 0.1648, 0.9996], ["N", 0.1662, 0.6684, 0.0134], ["N", 0.3344, 0.0006, 0.0134], ["N", 0.1712, 0.1679, 0.0131], ["N", 0.3317, 0.4994, 0.0139], ["N", 0.5006, 0.8342, 0.0131], ["N", 0.5053, 0.3361, 0.0134], ["N", 0.6678, 0.6647, 0.0143], ["N", 0.8388, 0.0005, 0.0141], ["N", 0.6715, 0.1661, 0.0132], ["N", 0.8367, 0.5002, 0.0133], ["N", 0.0007, 0.8319, 0.0134], ["N", 0.0029, 0.3345, 0.0126], ["Ga", 0.166, 0.6669, 0.0547], ["Ga", 0.333, 0.9997, 0.0548], ["Ga", 0.1673, 0.1671, 0.0548], ["Ga", 0.3327, 0.4997, 0.0551], ["Ga", 0.4995, 0.8335, 0.0549], ["Ga", 0.5009, 0.3337, 0.0549], ["Ga", 0.6671, 0.6659, 0.0554], ["Ga", 0.8346, 0.0007, 0.0553], ["Ga", 0.6675, 0.1666, 0.0548], ["Ga", 0.8341, 0.5002, 0.0547], ["Ga", 0.0001, 0.8329, 0.0547], ["Ga", 0.0006, 0.334, 0.0544], ["N", 0.0, 0.5, 0.0687], ["N", 0.1667, 0.8333, 0.0687], ["N", 0.0, 0.0, 0.0687], ["N", 0.1667, 0.3333, 0.0687], ["N", 0.3333, 0.6667, 0.0687], ["N", 0.3333, 0.1667, 0.0687], ["N", 0.5, 0.5, 0.0687], ["N", 0.6667, 0.8333, 0.0687], ["N", 0.5, 0.0, 0.0687], ["N", 0.6667, 0.3333, 0.0687], ["N", 0.8333, 0.6667, 0.0687], ["N", 0.8333, 0.1667, 0.0687], ["Ga", 0.0, 0.5, 0.1103], ["Ga", 0.1667, 0.8333, 0.1103], ["Ga", 0.0, 0.0, 0.1103], ["Ga", 0.1667, 0.3333, 0.1103], ["Ga", 0.3333, 0.6667, 0.1103], ["Ga", 0.3333, 0.1667, 0.1103], ["Ga", 0.5, 0.5, 0.1103], ["Ga", 0.6667, 0.8333, 0.1103], ["Ga", 0.5, 0.0, 0.1103], ["Ga", 0.6667, 0.3333, 0.1103], ["Ga", 0.8333, 0.6667, 0.1103], ["Ga", 0.8333, 0.1667, 0.1103], ["N", 0.1667, 0.6667, 0.1239], ["N", 0.3333, 1.0, 0.1239], ["N", 0.1667, 0.1667, 0.1239], ["N", 0.3333, 0.5, 0.1239], ["N", 0.5, 0.8333, 0.1239], ["N", 0.5, 0.3333, 0.1239], ["N", 0.6667, 0.6667, 0.1239], ["N", 0.8333, 1.0, 0.1239], ["N", 0.6667, 0.1667, 0.1239], ["N", 0.8333, 0.5, 0.1239], ["N", 0.0, 0.8333, 0.1239], ["N", 1.0, 0.3333, 0.1239], ["Ga", 0.1667, 0.6667, 0.1654], ["Ga", 0.3333, 1.0, 0.1654], ["Ga", 0.1667, 0.1667, 0.1654], ["Ga", 0.3333, 0.5, 0.1654], ["Ga", 0.5, 0.8333, 0.1654], ["Ga", 0.5, 0.3333, 0.1654], ["Ga", 0.6667, 0.6667, 0.1654], ["Ga", 0.8333, 1.0, 0.1654], ["Ga", 0.6667, 0.1667, 0.1654], ["Ga", 0.8333, 0.5, 0.1654], ["Ga", 0.0, 0.8333, 0.1654], ["Ga", 1.0, 0.3333, 0.1654], ["N", 0.0, 0.5, 0.179], ["N", 0.1667, 0.8333, 0.179], ["N", 0.0, 0.0, 0.179], ["N", 0.1667, 0.3333, 0.179], ["N", 0.3333, 0.6667, 0.179], ["N", 0.3333, 0.1667, 0.179], ["N", 0.5, 0.5, 0.179], ["N", 0.6667, 0.8333, 0.179], ["N", 0.5, 0.0, 0.179], ["N", 0.6667, 0.3333, 0.179], ["N", 0.8333, 0.6667, 0.179], ["N", 0.8333, 0.1667, 0.179], ["Ga", 0.0, 0.5, 0.2206], ["Ga", 0.1667, 0.8333, 0.2206], ["Ga", 0.0, 0.0, 0.2206], ["Ga", 0.1667, 0.3333, 0.2206], ["Ga", 0.3333, 0.6667, 0.2206], ["Ga", 0.3333, 0.1667, 0.2206], ["Ga", 0.5, 0.5, 0.2206], ["Ga", 0.6667, 0.8333, 0.2206], ["Ga", 0.5, 0.0, 0.2206], ["Ga", 0.6667, 0.3333, 0.2206], ["Ga", 0.8333, 0.6667, 0.2206], ["Ga", 0.8333, 0.1667, 0.2206], ["N", 0.1667, 0.6667, 0.2342], ["N", 0.3333, 1.0, 0.2342], ["N", 0.1667, 0.1667, 0.2342], ["N", 0.3333, 0.5, 0.2342], ["N", 0.5, 0.8333, 0.2342], ["N", 0.5, 0.3333, 0.2342], ["N", 0.6667, 0.6667, 0.2342], ["N", 0.8333, 1.0, 0.2342], ["N", 0.6667, 0.1667, 0.2342], ["N", 0.8333, 0.5, 0.2342], ["N", 0.0, 0.8333, 0.2342], ["N", 1.0, 0.3333, 0.2342], ["H", 0.3333, 1.0, 0.2558], ["H", 0.1667, 0.1667, 0.2558], ["H", 0.3333, 0.5, 0.2558], ["H", 0.5, 0.8333, 0.2558], ["H", 0.6667, 0.6667, 0.2558], ["H", 0.6667, 0.1667, 0.2558], ["H", 0.8333, 0.5, 0.2558], ["H", 0.0, 0.8333, 0.2558], ["H", 1.0, 0.3333, 0.2558], ["O", 0.5027, 0.014, 0.9601], ["Zn", 0.9836, 0.8216, 0.9391], ["Zn", 0.305, 0.1403, 0.7109], ["O", 0.679, 0.8305, 0.9635], ["O", 0.4598, 0.1381, 0.6874], ["O", 0.0156, 0.0012, 0.9605], ["O", 0.5086, 0.6655, 0.911], ["O", 0.0464, 0.1381, 0.8043], ["Zn", 0.109, 0.2138, 0.7131], ["O", 0.8107, 0.546, 0.7893], ["O", 0.17, 0.3269, 0.9589], ["Zn", 0.4621, 0.3018, 0.831], ["Zn", 0.9072, 0.3096, 0.717], ["O", 0.8205, 0.1643, 0.6357], ["Zn", 0.6738, 0.999, 0.7306], ["O", 0.3221, 0.6129, 0.8514], ["O", 0.5299, 0.2218, 0.803], ["Zn", 0.3348, 0.5133, 0.9388], ["O", 0.005, 0.5037, 0.9591], ["Zn", 0.213, 0.456, 0.8762], ["Zn", 0.7216, 0.8066, 0.8188], ["O", 0.5419, 0.7165, 0.8024], ["O", 0.022, 0.6997, 0.9119], ["Zn", 0.3319, 0.0071, 0.6539], ["O", 0.8351, 0.0809, 0.8599], ["Zn", 0.6882, 0.1644, 0.9428], ["O", 0.4887, 0.5046, 0.9615], ["Zn", 0.2564, 0.725, 0.8294], ["Zn", 0.8423, 0.9821, 0.9433], ["Zn", 0.131, 0.6727, 0.7122], ["O", 0.2757, 0.2778, 0.6876], ["Zn", 0.7906, 0.1588, 0.8891], ["Zn", 0.3895, 0.9364, 0.7109], ["O", 0.6695, 0.7856, 0.858], ["O", 0.4878, 0.4557, 0.851], ["Y", 0.6482, 0.5931, 0.8783], ["Zn", 0.9537, 0.2059, 0.8316], ["Zn", 0.1696, 0.1241, 0.8725], ["O", 0.8917, 0.3229, 0.8125], ["O", 0.9987, 0.0145, 0.637], ["Zn", 0.4892, 0.8244, 0.6584], ["Zn", 0.6619, 0.6631, 0.9403], ["O", 0.2075, 0.8436, 0.7349], ["O", 0.2822, 0.1286, 0.8376], ["O", 0.3418, 0.6706, 0.7477], ["Zn", 0.2237, 0.2756, 0.8186], ["O", 0.636, 0.0001, 0.9084], ["O", 0.1583, 0.338, 0.748], ["Y", 0.813, 0.0007, 0.6673], ["O", 0.9752, 0.2196, 0.6876], ["Zn", 0.3391, 0.5142, 0.6507], ["O", 0.8107, 0.8142, 0.683], ["Y", 0.8409, 0.499, 0.9291], ["O", 0.3137, 0.7699, 0.6876], ["O", 0.3237, 0.6685, 0.6338], ["Zn", 0.428, 0.5579, 0.8249], ["Zn", 0.2383, 0.782, 0.771], ["O", 0.1738, 0.3431, 0.6354], ["O", 0.167, 0.8439, 0.9595], ["Zn", 0.6976, 0.6633, 0.7145], ["O", 0.5219, 0.0429, 0.7405], ["O", 0.0134, 0.9319, 0.8614], ["O", 0.4907, 0.9934, 0.6367], ["Zn", 0.4136, 0.0932, 0.7676], ["O", 0.1485, 0.6141, 0.7939], ["Zn", 0.6477, 0.1497, 0.6594], ["O", 0.6752, 0.3265, 0.9605], ["Y", 0.5083, 0.8307, 0.9395], ["O", 0.8276, 0.6578, 0.6349], ["O", 0.146, 0.2838, 0.8561], ["O", 0.2687, 0.9511, 0.7909], ["O", 0.4215, 0.9019, 0.8413], ["O", 0.3557, 0.1811, 0.9604], ["Zn", 0.9967, 0.3196, 0.6516], ["O", 0.7195, 0.3499, 0.7495], ["Zn", 0.5183, 0.3539, 0.9462], ["O", 0.0186, 0.6594, 0.6801], ["O", 0.4029, 0.2351, 0.7447], ["Zn", 0.1598, 0.5059, 0.762], ["Zn", 0.0643, 0.8915, 0.7259], ["Zn", 0.8476, 0.858, 0.7573], ["Y", 0.4923, 0.8189, 0.8739], ["Zn", 0.6121, 0.2253, 0.7186], ["O", 0.6282, 0.9842, 0.6875], ["O", 0.662, 0.5134, 0.685], ["O", 0.8379, 0.3049, 0.9142], ["O", 0.3221, 0.6626, 0.9612], ["O", 0.6786, 0.8311, 0.739], ["O", 0.8402, 0.1681, 0.7491], ["Zn", 0.6573, 0.6667, 0.6563], ["Zn", 0.0133, 0.3458, 0.9397], ["O", 0.8835, 0.7205, 0.7353], ["O", 0.8485, 0.1533, 0.9597], ["O", 0.1736, 0.8431, 0.6342], ["O", 0.3432, 0.8248, 0.9102], ["O", 0.4954, 0.4971, 0.6337], ["Zn", 0.1732, 0.6647, 0.9304], ["Zn", 0.4024, 0.0404, 0.824], ["Zn", 0.5235, 0.6953, 0.7631], ["O", 0.8344, 0.8442, 0.9151], ["O", 0.2252, 0.1036, 0.9093], ["O", 0.8277, 0.6589, 0.9603], ["Y", 0.082, 0.9399, 0.8168], ["Y", 0.9271, 0.5373, 0.8233], ["Zn", 0.3467, 0.3819, 0.7528], ["O", 0.0942, 0.7513, 0.8363], ["O", 0.0169, 0.5021, 0.7342], ["Y", 0.8248, 0.4843, 0.6639], ["O", 0.173, 0.4842, 0.9137], ["O", 0.1642, 0.9848, 0.6889], ["O", 0.6473, 0.3206, 0.6368], ["Y", 0.3198, 0.9926, 0.9311], ["O", 0.6574, 0.8332, 0.6358], ["O", 0.0239, 0.0378, 0.7377], ["Y", 0.4824, 0.3389, 0.6649], ["Zn", 0.8482, 0.9275, 0.8774], ["Zn", 0.1798, 0.1692, 0.9434], ["O", 0.3839, 0.3959, 0.7963], ["Zn", 0.004, 0.7508, 0.8733], ["Y", 0.5962, 0.4177, 0.775], ["Zn", 0.8847, 0.5574, 0.7503], ["O", 0.8255, 0.5783, 0.861], ["Zn", 0.7969, 0.2734, 0.7774], ["O", 0.7645, 0.2962, 0.6899], ["O", 0.5403, 0.5385, 0.7451], ["Y", 0.996, 0.8324, 0.6615], ["Zn", 0.168, 0.1731, 0.6533], ["Zn", 0.0006, 0.1568, 0.7662], ["Zn", 0.1688, 0.6767, 0.6526], ["O", 0.8779, 0.8533, 0.7968], ["Zn", 0.399, 0.6691, 0.7108], ["O", 0.4738, 0.6363, 0.6792], ["O", 0.3264, 0.1658, 0.6346], ["O", 0.6392, 0.4817, 0.9169], ["O", 0.0024, 0.4879, 0.6359]]}, "definitions": "The barrier for holes is the channel's valence edge less the insulator's, and that for electrons is the insulator's conduction edge less the channel's. By our own rule, the glass's valence edge passes over one filled level for every 20 anions, which in oxides usually puts it 0.2 to 0.7 eV under the highest, and with nitrogen can put it further. Its conduction edge passes over up to as many empty levels that are spread over fewer than ten atoms.", "run_times": ["r²SCAN and HSE06 on the channel's crystal (4 atoms): 11 s on 16 vCPUs (Intel Xeon).", "melt, quench and vibrations of the glass with PET-MAD, 6 runs (126 atoms): 2,283 to 2,630 s each on 4 vCPUs (AMD EPYC).", "r²SCAN relaxation of the glass in the DFT code, 6 runs (126 atoms): 142 to 496 s each on 16 vCPUs (Intel Xeon).", "levels of the glass in the DFT code, once with HSE06 and twice with dielectric-dependent PBE0, 6 runs (126 atoms): 652 to 1,145 s each on 16 vCPUs (Intel Xeon).", "melt and quench of the insulator on the channel with PET-MAD, 10 runs (303 atoms): 1,214 to 1,772 s each on 16 vCPUs (AMD EPYC).", "r²SCAN relaxation of the stack in the DFT code, 10 runs (393 atoms): 318 to 1,704 s each on 16 vCPUs (Intel Xeon)."]}